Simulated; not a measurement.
{"formula": "CoPd2Sn4", "space_group": "R-3m", "property": "electric field gradients and quadrupole couplings", "method": {"name": "r²SCAN", "program": "our DFT code", "known_error": "In our tests on 74 crystals, none a known magnet or with a U, 83 quadrupole couplings lay typically 10% from the measured ones, but small ones can be far off, and in four salts with nearly degenerate d orbitals Fe's Mössbauer splittings were mostly 1.6 to 3 times too large."}, "notes": ["The gradients are for atoms at rest. Vzz is the tensor's principal value of largest size. A coupling is the size of eQVzz/h, for the isotope's tabulated quadrupole moment Q (Stone, IAEA, INDC(NDS)-0833, 2021). A site's number counts its element's sites in the structure's order.", "Spin–orbit coupling is left out, which can move the gradients at and beside Sn. In our tests it moved some heavy elements' by next to nothing, and Bi's in Bi₂Se₃ by over half.", "The gradient at Pd is what is left of large parts that cancel. In our repeats of gradients over 0.3 × 10²¹ V/m² that passed our other checks, our DFT code's and VASP's sizes differed by over a quarter at 3 of 36 sites of Pd and 12 of 55 of Pt.", "The gradients are those of the magnetic state, whose order, uneven filling of the orbitals or slight distortion can give a site a gradient or an asymmetry that the structure's symmetry forbids. Where it makes a site's atoms differ, the largest is given. An NQR line leaves out the hyperfine field of that order, which would split it.", "The remaining notes are on the crystal's structure and ground state.", "r²SCAN puts the magnetic metals Cr, Fe and Co too low in energy beside many of their compounds, so one that has been made can seem unstable, most of all where that element is among its competing phases."], "caution": "Some of these results are doubtful; see the notes after them.", "structure": {"cell": {"a": 4.201, "c": 27.893}, "sites": [["Co", "3a", 0, 0, 0], ["Pd", "6c", 0, 0, 0.0934], ["Sn", "6c", 0, 0, 0.1998], ["Sn", "6c", 0, 0, 0.3737]], "relaxed_in": "r²SCAN", "starting_structure": "a calculated one from the Alexandria database"}, "values": {"sites": {"Co": {"Vzz_1e21_V_per_m2": -2.88, "asymmetry": 0.13, "Vzz_axis": "along c (towards a neighbouring Pd)", "isotope": "59Co", "quadrupole_coupling_size_MHz": 29.2, "highest_NQR_line_MHz": 6.26}, "Pd": {"Vzz_1e21_V_per_m2": -4.8, "asymmetry": 0.03, "isotope": "105Pd", "quadrupole_coupling_size_MHz": 76.6, "highest_NQR_line_MHz": 23.0}, "Sn1": {"Vzz_1e21_V_per_m2": 5.19, "asymmetry": 0.02}, "Sn2": {"Vzz_1e21_V_per_m2": 14.2, "asymmetry": 0.03}}}, "ground_state": {"method": "r²SCAN", "program": "our DFT code", "energy_above_hull_meV_per_atom": 85, "magnetic_order": "antiferromagnetic"}, "notes_on_the_results": {"notes": ["By Löwdin's projections, Co's d orbitals hold 7.97 electrons, and dxy + dx²−y² − (dxz + dyz)/2 − dz² is +0.07, with z along the axis of Vzz. These counts move charge from anions to cations, so they compare only between sites with like neighbours, and to about 0.03 electron. A positive imbalance makes Vzz more positive, but uneven p orbitals, which aren't counted, often outweigh it.", "At Pd, Sn1 and Sn2, a coarser mesh of k-points may change the gradient by up to a quarter, or by 0.04 × 10²¹ V/m² where it is small.", "The remaining notes are on the crystal's structure and ground state.", "Only some starts reach its moments, and DFT often gives such a metal moments that the real one lacks, so this one's may not be real."]}, "run_times": {"this_property": ["Our DFT code, r²SCAN single point with electric field gradients, 2 runs (14 atoms, spin-polarised): 52 s (360 k-points) and 87 s (756 k-points) on 16 vCPUs (AMD EPYC).", "Our DFT code, r²SCAN single point (14 atoms, 392 k-points, spin-polarised): 55 s on 16 vCPUs (AMD EPYC).", "Together these used 52 vCPU-minutes."]}}